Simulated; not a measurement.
{"material": "CrB₂ on 4H-SiC(0001)", "family": "contacts to silicon carbide", "design": {"semiconductor": "4H-SiC", "face": "(0001)", "contact": "CrB2"}, "name": "CrB₂ on 4H-SiC(0001)", "semiconductor": "4H-SiC", "semiconductor_face": "(0001)", "contact": "CrB2", "contact_structure": "AlB₂ type", "contact_space_group": "P6/mmm", "spin": "collinear, started from parallel moments", "terminating_element": null, "segregated_element": null, "method": "Periodic cells of alternating semiconductor and contact, each with two interfaces and its own orientation of the contact, which takes the strain. The learned potential PET-MAD chose each cell's endings and arrangement. Our DFT code then relaxed all but the semiconductor's middle in r²SCAN (PAW, 480 eV). A barrier joins r²SCAN's Fermi level to the bulk's HSE06 band edges through the electrostatic potential in that middle, with spin–orbit coupling in the valence edge. It is the named face's, and the interface energy is the mean of that face's and the opposite one's. The interface energy is against the bulk semiconductor and the strained contact, whose strain energy is r²SCAN's, at the chemical potentials given, which are in the middle of any range that is left free, and against the pure element for any added atoms. What any stress in that crystal adds to their difference is taken out. The comparison with measurements doesn't test that strain energy. The interface energy with no reservoir has each cell at the potentials that favour it least, of those that the two crystals allow. A relaxation has settled once its forces are under 0.12 eV/Å and the next step promises under 0.03 eV, or once they are under 0.35 eV/Å and two steps have gained under 0.03 eV.", "check_against_measurements": {"summary": "This method failed its comparison with measurements on such contacts. Against 8 published barriers of cleanly laid or reacted contacts on bare 6H-SiC, it was 0.39 eV off (root mean square), and 0.18 eV too high on average. Seven more, on oxygen-covered 3C-SiC, were 0.71 eV too low. Over all 15, the difference between two contacts was 0.51 eV off, which is worse than the 0.41 eV of predicting none, and had the right sign in only 12 of 23 pairs that differ by 0.2 eV or more. Most compounds, and interface energies, are unchecked. The calculated gaps are 0.11 to 0.14 eV under the measured ones in Hara's thesis (Kyoto University). So these values are this method's, and aren't known to be a real contact's.", "properties": {}}, "notes": ["with one cell, the barrier is that of the arrangement found, and another search could give a different one", "on this polar face the barrier is rough, as the potential's slope in the semiconductor's middle is followed in a straight line to the face", "every interface is clean and at 0 K; the search lets the outer 3 to 4 Å of each crystal mix, which for a reactive metal can take up most or all of the contact, as that may be only 11 Å thick", "the search is short and can miss the lowest arrangement, and the barriers have no image lowering or band bending", "the k-mesh is shifted to leave out the zone's centre, so states at a band's very edge aren't sampled; a negative barrier means that the Fermi level lies in the band, and its size is rough", "VASP supplied the band edges' small steps from the k-mesh to the true extrema, and the spin–orbit shift", "the search could add or remove outer atoms, so the element that meets the contact needn't be the one that usually ends this face"], "electron_barrier_eV": 0.94, "hole_barrier_eV": 2.19, "hse06_band_gap_eV": 3.14, "interface_energy_J_per_m2": 1.67, "interface_energy_with_no_reservoir_J_per_m2": 2.43, "values_are": "means over the cells", "cells_without_a_result": 0, "barrier_standard_error_eV": 0.27, "barrier_standard_error_is": "from the 0.27 eV by which such a contact's cells usually scatter", "chemical_potentials_against_the_elements_eV": {"Si": -0.36, "C": -0.36, "Cr": -0.64, "B": -0.32}, "cells": [{"contact_face": "(0001)", "contact_strains_percent": [3.2, 3.2], "area_angstrom2": 24.6, "formula": "C27B24Cr14Si30", "electron_barrier_eV": 0.94, "hole_barrier_eV": 2.19, "interface_energy_J_per_m2": 1.67, "rough_electron_barrier_at_the_opposite_face_eV": 0.89, "k_mesh": [6, 6, 1], "largest_force_eV_per_angstrom": 0.107, "relaxation_settled": true, "thickest_mixed_layer_angstrom": 0.0, "contact_atoms": 38, "contact_atoms_over_3.6_angstrom_from_the_semiconductors": 21, "structure_from_the_learned_potential": {"lattice_angstrom": [[0.0, 5.327, 0.0], [-4.614, -2.664, 0.0], [-1.544, -0.837, 37.094]], "species": ["Cr", "Cr", "Cr", "B", "B", "B", "B", "B", "B", "Cr", "Cr", "Cr", "Si", "Si", "Si", "C", "C", "C", "Si", "Si", "Si", "C", "C", "C", "Si", "Si", "Si", "C", "C", "C", "Si", "Si", "Si", "C", "C", "C", "Si", "Si", "Si", "C", "C", "C", "Si", "Si", "Si", "C", "C", "C", "Si", "Si", "Si", "C", "C", "C", "Si", "Si", "Si", "C", "C", "C", "Si", "Si", "Si", "C", "C", "C", "Si", "Si", "Si", "Cr", "Cr", "B", "B", "B", "B", "B", "B", "Cr", "Cr", "Cr", "B", "B", "B", "B", "B", "B", "Cr", "Cr", "Cr", "B", "B", "B", "B", "B", "B"], "cartesian_positions_angstrom": [[-3.121, 3.482, -16.637], [-1.554, 0.951, -16.636], [-4.521, 0.863, -16.7], [-1.542, 4.434, -15.195], [-4.616, -0.895, -15.18], [-4.622, 2.657, -15.177], [-1.54, 2.662, -15.174], [-3.073, -0.011, -15.178], [-3.077, 1.77, -15.179], [-3.079, 3.549, -13.864], [-1.541, 0.881, -13.865], [-4.619, 0.884, -13.881], [-3.075, -0.003, -12.249], [-1.539, 2.661, -12.249], [-4.614, 2.662, -12.248], [-4.614, 2.66, -10.39], [-3.077, -0.003, -10.39], [-1.538, 2.661, -10.391], [-1.539, 4.437, -9.754], [-4.614, -0.891, -9.754], [-3.076, 1.773, -9.754], [-4.614, -0.89, -7.882], [-1.539, 4.437, -7.882], [-3.076, 1.774, -7.882], [-3.076, 3.55, -7.238], [-1.538, 0.886, -7.238], [-4.614, 0.886, -7.238], [-1.538, 0.887, -5.352], [-3.075, -1.777, -5.352], [-4.614, 0.887, -5.352], [-4.614, -0.889, -4.72], [-1.538, 4.439, -4.72], [-3.076, 1.775, -4.72], [-4.614, -0.888, -2.836], [-1.538, 4.44, -2.836], [-3.076, 1.776, -2.836], [-3.076, 0.0, -2.205], [0.0, 0.0, -2.205], [-1.538, 2.664, -2.205], [-3.076, 0.0, -0.312], [0.0, 0.0, -0.312], [-1.538, 2.664, -0.312], [-4.614, -0.888, 0.312], [-1.538, 4.44, 0.312], [-3.076, 1.776, 0.312], [-4.614, -0.888, 2.199], [-1.538, 4.44, 2.199], [-3.076, 1.776, 2.199], [-1.538, 0.888, 2.83], [-3.076, -1.776, 2.83], [-4.614, 0.888, 2.83], [-1.537, 0.889, 4.732], [-3.074, -1.775, 4.732], [-4.613, 0.889, 4.732], [-4.612, -0.887, 5.345], [-1.537, 4.442, 5.346], [-3.076, 1.777, 5.346], [-4.612, -0.886, 7.247], [-1.537, 4.442, 7.248], [-3.076, 1.777, 7.248], [-1.537, 2.665, 7.859], [-3.075, 0.002, 7.87], [-4.613, 2.666, 7.87], [-4.615, 2.67, 9.759], [-3.078, 0.006, 9.759], [-1.539, 2.668, 9.771], [-1.539, 4.422, 10.374], [-3.058, 1.792, 10.377], [-0.021, 1.792, 10.378], [-4.613, 2.662, 12.068], [-3.073, -0.002, 12.068], [-0.028, 1.794, 13.246], [-3.052, 1.796, 13.257], [-1.54, 0.92, 13.265], [-1.542, 4.413, 13.272], [-0.026, 3.542, 13.274], [-3.053, 3.541, 13.284], [-1.499, 2.609, 14.67], [-0.061, 0.074, 14.854], [-3.131, 0.083, 14.853], [-3.106, 1.82, 16.178], [-0.029, 3.6, 16.198], [-0.025, 1.825, 16.201], [-1.565, 0.927, 16.194], [-1.558, -0.85, 16.169], [-3.095, -1.732, 16.15], [0.059, 0.096, 17.669], [-1.644, 2.731, 17.539], [-3.029, -0.036, 17.666], [-3.072, 1.816, 19.033], [0.01, 3.592, 18.999], [0.008, 1.818, 19.032], [-1.529, 0.929, 19.029], [-1.531, -0.847, 19.034], [-3.071, -1.734, 19.082]]}, "structure_relaxed_in_r2scan": {"lattice_angstrom": [[0.0, 5.327, 0.0], [-4.614, -2.664, 0.0], [-1.533, -0.889, 37.434]], "species": ["Cr", "Cr", "Cr", "B", "B", "B", "B", "B", "B", "Cr", "Cr", "Cr", "Si", "Si", "Si", "C", "C", "C", "Si", "Si", "Si", "C", "C", "C", "Si", "Si", "Si", "C", "C", "C", "Si", "Si", "Si", "C", "C", "C", "Si", "Si", "Si", "C", "C", "C", "Si", "Si", "Si", "C", "C", "C", "Si", "Si", "Si", "C", "C", "C", "Si", "Si", "Si", "C", "C", "C", "Si", "Si", "Si", "C", "C", "C", "Si", "Si", "Si", "Cr", "Cr", "B", "B", "B", "B", "B", "B", "Cr", "Cr", "Cr", "B", "B", "B", "B", "B", "B", "Cr", "Cr", "Cr", "B", "B", "B", "B", "B", "B"], "cartesian_positions_angstrom": [[-3.079, 3.549, -16.671], [-1.538, 0.891, -16.67], [-4.612, 0.888, -16.673], [-1.539, 4.44, -15.223], [-4.614, -0.888, -15.221], [-4.615, 2.664, -15.224], [-1.538, 2.665, -15.224], [-3.077, 0.0, -15.226], [-3.076, 1.776, -15.221], [-3.076, 3.552, -13.86], [-1.538, 0.888, -13.86], [-4.614, 0.888, -13.861], [-3.076, -0.0, -12.266], [-1.538, 2.664, -12.266], [-4.614, 2.664, -12.266], [-4.615, 2.661, -10.382], [-3.078, 0.001, -10.382], [-1.536, 2.663, -10.382], [-1.54, 4.439, -9.765], [-4.614, -0.89, -9.765], [-3.075, 1.777, -9.765], [-4.613, -0.887, -7.874], [-1.536, 4.44, -7.874], [-3.074, 1.777, -7.874], [-3.075, 3.553, -7.239], [-1.537, 0.888, -7.239], [-4.612, 0.889, -7.238], [-1.538, 0.886, -5.344], [-3.077, -1.776, -5.344], [-4.613, 0.888, -5.343], [-4.615, -0.888, -4.724], [-1.538, 4.438, -4.724], [-3.075, 1.776, -4.724], [-4.614, -0.888, -2.836], [-1.538, 4.44, -2.836], [-3.076, 1.776, -2.836], [-3.076, 0.0, -2.205], [0.0, 0.0, -2.205], [-1.538, 2.664, -2.205], [-3.076, 0.0, -0.312], [0.0, 0.0, -0.312], [-1.538, 2.664, -0.312], [-4.614, -0.888, 0.312], [-1.538, 4.44, 0.312], [-3.076, 1.776, 0.312], [-4.614, -0.888, 2.199], [-1.538, 4.44, 2.199], [-3.076, 1.776, 2.199], [-1.538, 0.888, 2.83], [-3.076, -1.776, 2.83], [-4.614, 0.888, 2.83], [-1.539, 0.889, 4.724], [-3.076, -1.777, 4.724], [-4.613, 0.888, 4.724], [-4.613, -0.888, 5.35], [-1.538, 4.441, 5.348], [-3.077, 1.775, 5.354], [-4.615, -0.89, 7.239], [-1.537, 4.444, 7.237], [-3.076, 1.774, 7.244], [-1.538, 2.666, 7.864], [-3.077, -0.003, 7.874], [-4.613, 2.664, 7.875], [-4.612, 2.664, 9.754], [-3.075, -0.001, 9.753], [-1.538, 2.664, 9.765], [-1.537, 4.413, 10.388], [-3.052, 1.788, 10.388], [-0.023, 1.789, 10.388], [-4.615, 2.661, 12.036], [-3.074, 0.003, 12.036], [-0.008, 1.781, 13.255], [-3.066, 1.781, 13.255], [-1.538, 0.906, 13.27], [-1.537, 4.429, 13.256], [-0.015, 3.543, 13.271], [-3.059, 3.542, 13.269], [-1.538, 2.663, 14.65], [0.002, 0.002, 14.772], [-3.076, -0.001, 14.772], [-3.072, 1.776, 16.221], [-0.0, 3.551, 16.221], [-0.0, 1.777, 16.222], [-1.537, 0.89, 16.221], [-1.535, -0.89, 16.222], [-3.072, -1.777, 16.223], [0.0, 0.0, 17.724], [-1.537, 2.664, 17.709], [-3.075, 0.001, 17.726], [-3.074, 1.776, 19.226], [0.002, 3.55, 19.228], [0.002, 1.776, 19.227], [-1.535, 0.889, 19.228], [-1.536, -0.889, 19.227], [-3.073, -1.776, 19.226]]}}], "notes_on_the_results": {"notes": ["the search could add or remove atoms at the chemical potentials given, as if from a reservoir, and the interface energy includes what that gained; had the two crystals been their only source, with pure elements left over, the same cells would give 2.43 J/m², or less if those elements reacted in turn", "the learned potential has no spin; in r²SCAN the moments were started parallel, and some may have turned over; no other start was tried, though another order may lie lower, and the real crystal may be antiferromagnetic or nonmagnetic"]}, "run_times": ["structure search with the learned potential PET-MAD, 4 runs (95 to 230 atoms): 689 to 1,626 s each on 16 vCPUs (AMD EPYC).", "r²SCAN relaxation in our DFT code (95 atoms): 2,708 s on 16 vCPUs (AMD EPYC).", "r²SCAN single point in our DFT code (95 atoms): 3,124 s on 16 vCPUs (Intel Xeon).", "r²SCAN relaxation of the bulk contact, strained and unstrained, in our DFT code (3 atoms): 41 s on 4 vCPUs (Intel Xeon)."]}